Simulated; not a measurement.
{"formula": "La2Al3", "space_group": "Fdd2", "property": "electric field gradients and quadrupole couplings", "method": {"name": "r²SCAN", "program": "dft", "known_error": "In our tests on 74 crystals, 83 quadrupole couplings of various elements lay typically 10% from the measured ones, and within 25% four times in five, though small ones can be far off."}, "notes": ["The gradients are for atoms at rest. Vzz is the tensor's principal value of largest size. A coupling is the size of eQVzz/h, for the isotope's tabulated quadrupole moment Q (Stone, IAEA, INDC(NDS)-0833, 2021). A site's number counts its element's sites in the structure's order."], "caution": "Some of these results are doubtful; see the notes after them.", "structure": {"cell": {"a": 10.39, "b": 16.234, "c": 6.136}, "sites": [["La", "16b", 0.0805, 0.202, 0], ["Al", "8a", 0, 0, 0.2232], ["Al", "16b", 0.0779, 0.1237, 0.4994]], "relaxed_in": "r²SCAN", "starting_structure": "a guess, made by putting other elements into a known structure and scaling its cell"}, "values": {"sites": {"La": {"Vzz_1e21_V_per_m2": 4.88, "asymmetry": 0.65, "isotope": "139La", "quadrupole_coupling_size_MHz": 24.3, "highest_NQR_line_MHz": 4.98}, "Al1": {"Vzz_1e21_V_per_m2": -0.35, "asymmetry": 0.78, "Vzz_axis": "at 42° to its shortest bond (to Al)", "isotope": "27Al", "quadrupole_coupling_size_MHz": 1.23, "highest_NQR_line_MHz": 0.337}, "Al2": {"Vzz_1e21_V_per_m2": 1.85, "asymmetry": 0.51, "Vzz_axis": "at 40° to its shortest bond (to Al)", "isotope": "27Al", "quadrupole_coupling_size_MHz": 6.54, "highest_NQR_line_MHz": 1.88}}}, "ground_state": {"method": "r²SCAN", "program": "dft", "energy_above_hull_meV_per_atom": 72, "magnetic_order": "none"}, "notes_on_the_results": {"notes": ["By Löwdin's projections, Al1's p orbital along the axis of Vzz holds 0.78 electrons, and the two across it 0.76 each on average; Al2's p orbital along the axis of Vzz holds 0.65 electrons, and the two across it 0.80 each on average. These counts move charge from anions to cations, so they compare only between sites with like neighbours, and to about 0.03 electron. In our tests an imbalance of under 0.2 electron followed the gradient poorly.", "At La, a coarser mesh of k-points may change the gradient by up to a quarter, or by 0.04 × 10²¹ V/m² where it is small.", "The remaining notes are on the crystal's structure and ground state.", "Another structure of this formula, one from Alexandria in space group Cmce, lies 31 meV per atom below the crystal."]}, "run_times": {"this_property": ["r²SCAN single point with electric field gradients, 2 runs (10 atoms): 13 s (672 k-points) and 43 s (1,500 k-points) on 16 vCPUs.", "r²SCAN single point (10 atoms, 375 k-points): 39 s on 4 vCPUs (Intel Xeon).", "Together these used 18 vCPU-minutes."]}}